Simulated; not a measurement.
{"formula": "Ge4TeSe3", "space_group": "R3m", "property": "phonon spectrum", "method": {"name": "harmonic phonons by finite displacements in r²SCAN+rVV10", "program": "The DFT code for the forces and phonopy 4.13 for the dynamical matrices, with our own scripts for the force constants, their interpolation and the sums", "known_error": "In our tests of r²SCAN on insulators without moments, the highest optical frequency at Γ, without any longitudinal shift, was typically 1.3% from the measured one (91 crystals) and the entropy at 298 K 1.2% (62), with nine in ten within about 6 and 4%, but one soft polar mode was 30% too low. Those tests had phonopy's usual interpolation, and not this one, which hasn't been tested against measurement. It's least sure for the softest sound waves, which it can make too stiff or too soft, and so for the displacements, above all in layers, chains or molecules."}, "notes": ["The force constants are from frozen waves at 4 distinct wavevectors, on a superlattice that is at least 11 Å across.", "The band gap in r²SCAN+rVV10 is too small for Born charges, so the LO–TO splitting is left out near Γ, and the top of each band of modes may be too low. So may the highest frequency, and any gap between the bands may be too wide or not be real.", "The sums over the modes are given whether or not the crystal survives to each temperature, and leave out anharmonicity and thermal expansion.", "An instability between the calculated wavevectors could be missed, as could a weak one to a uniform strain.", "The Debye temperature is that of a Debye spectrum with the same mean frequency, and can lie far from the usual one, which rests on the sound waves.", "Wavevectors q are in the reciprocal axes of the conventional cell.", "The values leave out spin–orbit coupling.", "The remaining notes are on the crystal's structure and ground state.", "The ground state's two gaps alone don't show whether spin–orbit coupling has inverted the bands.", "With spin–orbit coupling a gap in r²SCAN+rVV10 is usually too narrow, unless the bands are inverted, so it needn't be nearer the real one than the gap without."], "caution": "Some of these results are doubtful; see the notes after them.", "structure": {"cell": {"a": 7.955, "c": 10.702}, "sites": [["Ge", "3a", 0, 0, 0], ["Ge", "9b", 0.1599, 0.8401, 0.3338], ["Te", "3a", 0, 0, 0.5296], ["Se", "9b", 0.1672, 0.8328, 0.8763]], "relaxed_in": "r²SCAN+rVV10", "starting_structure": "an ordered model of a disordered alloy, made by putting other elements into a structure from the Materials Project or the Crystallography Open Database and relaxing it with the learned potential PET-OMat"}, "values": {"has_imaginary_modes": false, "highest_frequency_cm-1": 212, "optical_frequencies_at_gamma_cm-1": [61, 61, 62, 65, 67, 67, 92, 92, 96, 99, 99, 117, 117, 123, 131, 138, 138, 153, 167, 167, 182], "frequencies_at_zone_boundary_cm-1": {"q = (1/2, 0, 1/2)": [37, 39, 48, 50, 65, 73, 83, 84, 86, 88, 90, 107, 108, 123, 125, 132, 140, 150, 153, 162, 170, 178, 180, 190], "q = (0, 1/2, 1)": [47, 58, 62, 69, 71, 71, 85, 89, 94, 95, 112, 112, 128, 138, 138, 143, 152, 154, 161, 167, 184, 185, 196, 200], "q = (0, 0, 3/2)": [60, 60, 77, 82, 82, 83, 95, 97, 97, 114, 114, 115, 144, 144, 152, 152, 158, 164, 172, 172, 200, 200, 201, 212]}, "dispersion_cm-1": {"(ζ, 0, 0)": {"ζ = 0": [0, 0, 0, 61, 61, 62, 65, 67, 67, 92, 92, 96, 99, 99, 117, 117, 123, 131, 138, 138, 153, 167, 167, 182], "ζ = 3/8*": [37, 42, 52, 57, 67, 70, 75, 81, 82, 89, 90, 91, 115, 122, 127, 136, 144, 151, 153, 153, 166, 170, 171, 181], "ζ = 3/4*": [45, 56, 70, 70, 73, 79, 83, 84, 96, 101, 102, 112, 130, 136, 139, 146, 149, 156, 160, 169, 184, 188, 189, 199], "ζ = 9/8*": [47, 54, 72, 73, 77, 79, 84, 90, 96, 102, 109, 111, 133, 136, 142, 146, 150, 156, 164, 168, 188, 189, 193, 203], "ζ = 3/2": [47, 58, 62, 69, 71, 71, 85, 89, 94, 95, 112, 112, 128, 138, 138, 143, 152, 154, 161, 167, 184, 185, 196, 200]}, "(ζ, ζ, 0)": {"ζ = 0": [0, 0, 0, 61, 61, 62, 65, 67, 67, 92, 92, 96, 99, 99, 117, 117, 123, 131, 138, 138, 153, 167, 167, 182], "ζ = 1/6*": [24, 36, 56, 58, 62, 63, 67, 71, 82, 88, 89, 93, 110, 117, 124, 132, 137, 141, 149, 154, 157, 168, 169, 181], "ζ = 1/4*": [36, 52, 56, 60, 66, 69, 78, 80, 85, 89, 92, 96, 117, 126, 129, 138, 147, 149, 156, 160, 168, 171, 177, 182], "ζ = 1/3*": [44, 54, 59, 66, 69, 72, 80, 84, 88, 95, 99, 104, 123, 132, 134, 142, 150, 155, 157, 166, 173, 179, 187, 189], "ζ = 1/2": [47, 58, 62, 69, 71, 71, 85, 89, 94, 95, 112, 112, 128, 138, 138, 143, 152, 154, 161, 167, 184, 185, 196, 200]}, "(0, 0, ζ)": {"ζ = 0": [0, 0, 0, 61, 61, 62, 65, 67, 67, 92, 92, 96, 99, 99, 117, 117, 123, 131, 138, 138, 153, 167, 167, 182], "ζ = 3/8*": [20, 20, 32, 65, 65, 66, 71, 71, 71, 96, 96, 99, 109, 109, 125, 125, 129, 139, 146, 146, 158, 170, 170, 186], "ζ = 3/4*": [40, 40, 58, 70, 74, 74, 82, 82, 88, 102, 103, 103, 126, 126, 138, 138, 141, 150, 160, 160, 176, 182, 182, 196], "ζ = 9/8*": [54, 54, 75, 76, 80, 80, 92, 92, 95, 109, 111, 111, 139, 139, 148, 148, 153, 160, 169, 169, 194, 195, 195, 207], "ζ = 3/2": [60, 60, 77, 82, 82, 83, 95, 97, 97, 114, 114, 115, 144, 144, 152, 152, 158, 164, 172, 172, 200, 200, 201, 212]}}, "density_of_states": {"bin_width_cm-1": 20, "percent_of_modes": [0, 2, 8, 18, 16, 8, 12, 15, 11, 10, 1]}, "mean_frequency_cm-1": 116, "mean_frequency_by_element_cm-1": {"Ge": 119, "Te": 102, "Se": 117}, "debye_temperature_of_the_mean_frequency_K": 223, "widest_gap_cm-1": 0, "zero_point_energy_meV_per_atom": 21.6, "vibrational_free_energy_meV_per_atom": {"50 K": 21, "100 K": 14, "200 K": -12, "298 K": -50, "600 K": -212, "1000 K": -485}, "vibrational_entropy_J_per_K_mol_atoms": {"50 K": 6.4, "100 K": 17.4, "200 K": 32.5, "298 K": 42.0, "600 K": 59.2, "1000 K": 71.9}, "isochoric_heat_capacity_J_per_K_mol_atoms": {"50 K": 11.5, "100 K": 19.5, "200 K": 23.4, "298 K": 24.2, "600 K": 24.8, "1000 K": 24.9}, "isochoric_specific_heat_at_298_K_J_per_g_K": 0.296, "mean_on_site_force_constant_N_per_m": {"Ge": 70, "Te": 88, "Se": 74}, "rms_displacement_along_one_axis_at_298_K_Å": {"Ge": 0.119, "Te": 0.098, "Se": 0.118}, "rms_displacement_along_one_axis_at_0_K_Å": {"Ge": 0.049, "Te": 0.039, "Se": 0.048}, "rms_displacement_by_axis_at_298_K_Å": {"Ge": {"c": 0.122, "perpendicular to c": 0.117}, "Te": {"c": 0.104, "perpendicular to c": 0.095}, "Se": {"c": 0.13, "perpendicular to c": 0.111}}}, "ground_state": {"method": "r²SCAN+rVV10", "program": "dft", "energy_above_hull_meV_per_atom": 65, "magnetic_order": "none"}, "notes_on_the_results": {"notes": ["For the interpolation, each force constant is shared among its pair's periodic images, with weights that fall as the seventh power of their distance, and the shares are then adjusted to meet Born and Huang's conditions of rotational invariance and zero stress. That leaves the modes at the superlattice's own wavevectors as they were calculated.", "With so small a gap the electrons are smeared by 0.15 eV, as a metal's are, which can put some of them across it.", "The zone's boundary is listed only where a wave doubles the cell. The softest mode there has 42% of its kinetic energy on Ge, 35% on Se and 23% on Te, and moves the atoms mostly along c.", "The spectrum has no gap wider than 6 cm⁻¹.", "The dispersion's lines are in the reciprocal axes of the conventional cell, and run from Γ up to the wave that doubles the primitive cell. A point with * is interpolated, which is least sure for the lowest branches, and can make a real mode imaginary, or an imaginary one real. Without the LO–TO splitting, its longitudinal modes may be too low at ζ = 0, and any interpolated point is less sure.", "The remaining notes are on the crystal's structure and ground state.", "In r²SCAN+rVV10, a gap as narrow as this crystal's is often half the real one, or less."]}, "run_times": {"this_property": ["r²SCAN+rVV10 single point, 47 runs: from 15 s (8 atoms, 640 k-points) to 96 s (16 atoms, 320 k-points) on 16 vCPUs (AMD EPYC), summing to 44 min.", "phonopy, phonon spectrum and thermal properties from given force constants (8 atoms): 2 s on 4 vCPUs (Intel Xeon).", "phonopy, phonon spectrum and thermal properties from given force constants (8 atoms): 1 s on 1 vCPU (Intel Xeon).", "phonopy, phonon density of states from given force constants (8 atoms): 1 s on 1 vCPU (Intel Xeon).", "phonopy, phonon dispersion from given force constants (8 atoms): 1 s on 1 vCPU (Intel Xeon).", "Together these used 12 vCPU-hours."]}}